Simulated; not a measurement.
{"formula": "Cu3SbSe4", "space_group": "I-42m", "property": "optical response and colour of a metal", "method": {"name": "r²SCAN", "program": "dft", "known_error": "In our tests on 21 metals, its reflectance near 633 nm missed the measured one by 4 percentage points in the median, but by 19 to 28 in copper, TiN and AuAl₂, and in an earlier test by 38 in VN."}, "notes": ["The spectrum is that of independent particles, without local fields or spin–orbit coupling. The free electrons' damping isn't calculated, but taken as 0.1 eV. The transitions between bands are smeared by 0.1 eV, and their lifetimes, which would smooth peaks and dips, are left out.", "A reflectance is a flat surface's at normal incidence, and the colour is that of its mirror reflection in daylight. They and ε are means over polarisations. The film is free-standing and has that mean ε, and the sunlight is AM1.5G. The sphere is far smaller than the wavelength, and a value for a range is a mean over photon energy.", "r²SCAN puts the filled d bands of Cu too high, so any transitions from them begin too low, in a true metal by some tenths of an eV.", "The lowest plasmon is taken as the first energy at which ε₁ rises through zero with an ε₂ under 2, or under 5 if that zero is sharp. The strongest peak of energy loss can lie far higher. Over 8 eV ε₁ often grazes zero, so the plasmon can be many eV wide, and another zero could have counted. Its energy hasn't been tested against measurement.", "The remaining notes are on the crystal's structure and ground state.", "r²SCAN puts Cu's and Ag's filled d levels too high, so such a compound's gap is typically 0.6 to 1.1 eV too narrow, and can close."], "caution": "Some of these results are doubtful; see the notes after them.", "values": {"unscreened_plasma_energy_of_free_electrons_eV": 1.8, "least_unscreened_plasma_energy_over_polarisations_eV": 1.52, "polarisation_of_plasmon_and_onset": "across c", "lowest_plasmon_eV": 17.46, "interband_onset_eV": null, "reflectance_percent": {"450 nm": 34, "550 nm": 31, "633 nm": 31, "650 nm": 31}, "permittivity_at_633_nm": {"ε1": 7.2, "ε2": 7.3}, "interband_ε2": {"0.5 eV": 30, "0.75 eV": 19, "1 eV": 9.0, "1.25 eV": 6.7, "1.5 eV": 5.2, "2 eV": 7.1, "3 eV": 8.1, "5 eV": 5.4}, "colour_CIELAB": {"L*": 62, "a*": 1, "b*": -4, "C*": 4}, "sunlight_absorbed_by_an_opaque_piece_percent": 66, "daylight_through_a_10_nm_film_percent": 48, "width_of_hyperbolic_range_eV": 0.0, "absorption_of_a_small_sphere_in_water_um2_per_um3": {"400 to 700 nm": 13, "700 to 1350 nm": 8.4}, "mean_interband_ε2_from_800_to_2500_nm": 13}, "structure": {"cell": {"a": 5.664, "c": 11.286}, "sites": [["Cu", "2a", 0, 0, 0], ["Cu", "4d", 0, 0.5, 0.25], ["Sb", "2b", 0, 0, 0.5], ["Se", "8i", 0.2343, 0.2343, 0.1337]], "relaxed_in": "r²SCAN", "starting_structure": "a measured one from the Crystallography Open Database"}, "measured": ["The measured band gap is about 0.29 eV, a direct gap, at room temperature, by diffuse reflectance, on a polycrystal, taken here to be of the form with space group I-42m (Wei et al., Journal of Materials Chemistry A, 2014).", "A measured gap includes the effects of vibrations and of spin–orbit coupling, which usually narrow it, and an optical one is lower again by the exciton's binding. Where the gap is indirect, a value that isn't said to be direct or indirect may be the lowest direct gap."], "ground_state": {"method": "r²SCAN", "program": "dft", "energy_above_hull_meV_per_atom": 0, "magnetic_order": "none"}, "notes_on_the_results": {"notes": ["A gap has been measured in this crystal, though the bands that are used here have none. So it may really be no metal, and the results hold only for the calculated state.", "The free electrons' plasma energy is 1.80 eV (1.9 across c and 1.5 along c). The plasmon is given for light polarised across c, where the crystal conducts best. That polarisation's ε₁ first rises through zero at 0.28 eV, but with an ε₂ of 27 that is too damped to count as a plasmon. The lowest zero that is sharp, or has little loss, is the plasmon at 17.46 eV.", "Up to 8 eV, the mean ε₂ of the transitions between bands has local peaks of 29 at 0.5 eV, 9.0 at 2.7 eV, 6.9 at 5.2 eV and 11 at 6.3 eV. For light polarised across c, the ε₂ of the transitions between bands is already over 1 at 0.3 eV, the lowest energy that is looked at, so no onset is given. A clear window, in which it stays under 1 just above the plasmon, is looked for only where the plasmon lies under 5 eV.", "At 633 nm, depending on the polarisation, it reflects 30% across c and 34% along c, a contrast of 4 points.", "Between 0.5 and 5 eV, a small sphere of it in water absorbs with its most prominent peak at 4.64 eV, where its cross-section for each volume is 40 μm² per μm³ and ε is 2.4 + 6.2i for the polarisation that absorbs most. The sphere's plasmon needs ε₁ near −3.5 and a small ε₂.", "From 7.67 eV to 7.96 eV, ε₁ is negative for one polarisation and positive for another, and that is the widest of several such stretches. But to count as hyperbolic it has to be larger in size than ε₂ in both, and no such range is 0.05 eV wide. Within that stretch it comes nearest at 7.80 eV, where ε is 0.38 + 4.9i across c and −0.43 + 4.3i along c.", "The remaining notes are on the crystal's structure and ground state.", "Learned potentials relaxed some other structures of this formula and put them higher, and DFT didn't calculate them, so one may still be lower."]}, "run_times": {"this_property": ["r²SCAN single point with independent-particle optics (8 atoms, 392 k-points, 52 empty bands): 12 min on 4 vCPUs (AMD EPYC)."]}}